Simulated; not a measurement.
{"formula": "BaCu2SiS4", "space_group": "I222", "property": "large polarons", "method": {"name": "r²SCAN, by Fröhlich's model and Feynman's solution of it, from the band masses, the Born charges and the vibrations at Γ", "program": "dft", "known_error": "In our tests on six simple semiconductors and halides, the electrons' coupling lay within 20% of the value that follows from measurements in five (listed by Devreese, arXiv:cond-mat/0004497) and was half of it in CuCl (whose measured phonon we took from memory), and holes, edges of d or f bands and compounds of Pb, Bi or Po weren't tested."}, "notes": ["Masses are in electron masses, at the polar phonons' energy from each band edge, and α is the Fröhlich coupling. The model leaves out short-range forces, which can trap a carrier whatever its α.", "Here k is in the reciprocal vectors of the cell that is given.", "The remaining notes are on the crystal's structure and ground state.", "r²SCAN puts Cu's and Ag's filled d levels too high, so such a compound's gap is typically 0.6 to 1.1 eV too narrow, and can close."], "caution": "Some of these results are doubtful; see the notes after them.", "values": {"electron_frohlich_coupling": null, "electron_polaron_binding_meV": null, "electron_polaron_mass_m_e": null, "hole_frohlich_coupling": null, "hole_polaron_binding_meV": null, "hole_polaron_mass_m_e": null, "mean_longitudinal_polar_phonon_meV": null}, "structure": {"cell": {"a": 6.107, "b": 7.279, "c": 8.046}, "sites": [["Ba", "2a", 0, 0, 0], ["Cu", "4j", 0, 0.5, 0.1627], ["Si", "2c", 0, 0, 0.5], ["S", "8k", 0.2029, 0.1678, 0.6554]], "relaxed_in": "r²SCAN", "starting_structure": "a calculated one, made by putting other elements into a structure from the Materials Project or the Crystallography Open Database and relaxing it with the learned potential PET-OMat"}, "ground_state": {"method": "r²SCAN", "program": "dft", "energy_above_hull_meV_per_atom": 39, "magnetic_order": "none"}, "notes_on_the_results": {"notes": ["A polar vibration is so soft that the coupling depends on small errors in the forces. The lowest polar one lies at 14 cm⁻¹, and its kinetic energy is 87% Cu and 12% S. Adding (2.5 meV)² to the square of each vibration's energy changes the coupling by more than our limit of 8%.", "ε∞ is 5.55 and ε₀ is too large to be sure of, and 1/ε∞ − 1/ε₀, as a mean over directions, is 0.126. The longitudinal polar modes that screen most lie between 3 and 65 meV. One mean stands for them only roughly. Of all this, only ε∞ counts as a value.", "Electrons, at the zone-boundary point k = (0, 0, 1): the conductivity mass is 0.45, and α uses ⟨√m⟩² = 0.46. Summed over the polar modes, α is 3.38, and with a mean phonon of 12 meV the length √(ħ/2mω) is 26.7 Å. The polaron is bound by 41.2 meV, and its mass is 0.95. None of these numbers for the electrons counts as a value, since they rest on that soft vibration.", "Holes, at the zone-boundary point k = (0, 0, 1): the conductivity mass is 0.60, and α uses ⟨√m⟩² = 0.62. Summed over the polar modes, α is 3.98, and with a mean phonon of 11 meV the length √(ħ/2mω) is 23.2 Å. The polaron is bound by 48.1 meV, and its mass is 1.5. None of these numbers for the holes counts as a value, since they rest on that soft vibration.", "The lowest vibration at Γ, at 14 cm⁻¹, is too near zero to tell whether the crystal would distort.", "In this method a strain lowers the structure's energy, so it is mechanically unstable, and these values are for it undistorted.", "With so narrow a calculated gap, ε∞ and a light band's mass can be far off, and the polarons' values with them."]}, "run_times": {"this_property": ["r²SCAN DFPT Γ-point phonons, permittivity and Born charges with their ground state (8 atoms, 5×5×5 k-mesh, further k-points of its own for the field's response): 83 s on 16 vCPUs (Intel Xeon).", "r²SCAN DFPT Γ-point phonons with their ground state (8 atoms, 8×8×8 k-mesh): 83 s on 16 vCPUs (Intel Xeon).", "r²SCAN single point with band energies (8 atoms, 4×4×4 k-mesh, bands at 56 k-points): 13 s on 4 vCPUs (AMD EPYC).", "Together these used 45 vCPU-minutes."]}}